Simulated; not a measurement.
{"material": "RuAl(110) on ZrO₂(100) (polar orthorhombic hafnia structure)", "family": "metal films on oxides and halides", "design": {"metal": "RuAl(110)", "substrate": "o-ZrO2(100)"}, "interface": "RuAl(110) on ZrO₂(100) (polar orthorhombic hafnia structure)", "metal_structure": "caesium chloride", "model": "A clean film on a clean face, at 0 K. It is strained to a common cell with at least six of its atoms to a layer, and never to a smaller one or a multiple of that, even where the two lattices match, so it usually meets the face at many different sites. The work of adhesion is the work to part them, or twice the metal's surface energy if that is less. The contact angle follows from it by the Young–Dupré equation.", "method": "r²SCAN+rVV10 with PAW at 450 eV, in the DFT code. The learned potential PET-MAD searched for the face's reconstruction and the film's placing, and DFT relaxed the lowest that it found, with the ceramic's lower half held and the film's outer layers rigid. There is no dipole correction. Each material's crystal and surface energy, and an insulator's band edges, were calculated once beforehand, and aren't among this design's timed runs.", "check_against_measurements": {"summary": "The work of adhesion was compared with published wetting, mostly read at second hand (Harding 1970, Ogino 1973, Li 1992, Gladkikh 2015, and others). Nearly all is of liquid drops, whose works were divided by 0.78, the median ratio of the liquids' measured tensions to the calculated surface energies. On 46 pairs, changes were 0.73 J/m² off, against 0.84 for predicting none, but changes of substrate alone were no better than predicting none, and Fe, Co and Ni on silica came out about 1 J/m² too low. So the least change is supported only for a change of metal. A single contact angle, fitted to all pairs, does better, at 0.60. Pairs that reacted in the laboratory were left out, though some are allowed here, such as Ti on MgO. The angle was not scored, and the height and the barrier are unchecked. Three pairs that were found later, on Y₂O₃ and BaTiO₃, were missed by 0.4 to 0.6 J/m², and leave those figures nearly as they are. Only 16 of the listed crystals were compared, so the rest are unchecked, as are films of Sb, Bi and compounds.", "properties": {"work of adhesion": {"bar": "missed, with an error in a change of 0.73 J/m² where at most 0.45 was allowed, and 73% of signs right where 80% were needed", "least_change_taken_as_resolved": "0.8 J/m²"}}, "failed": {"a work of adhesion's change between two substrates": "an error in a change of 0.68 J/m², against a bar of 0.45 and 0.60 for predicting no change"}}, "warnings": ["The film is perfectly ordered, and none of its elements is let gather at a face. Its contact angle is only formal."], "work_of_adhesion_J_per_m2": 1.74, "work_to_part_J_per_m2": 1.74, "work_to_part_before_sides_relax_J_per_m2": 2.34, "work_to_part_by_PET_MAD_J_per_m2": 1.42, "contact_angle_degrees": 111, "metal_surface_energy_J_per_m2": 2.7, "ceramic_surface_energy_mean_of_both_faces_J_per_m2": 1.82, "first_layer_above_highest_ceramic_atom_angstrom": 1.59, "first_layer_to_nearest_ceramic_atom": {"Al–O": {"least_angstrom": 1.86, "mean_angstrom": 2.45}, "Al–Zr": {"least_angstrom": 3.01, "mean_angstrom": 3.23}, "Ru–O": {"least_angstrom": 2.01, "mean_angstrom": 2.29}, "Ru–Zr": {"least_angstrom": 2.86, "mean_angstrom": 3.06}}, "in_the_top_angstrom_of_a_cell_of_the_bare_face": "2 O and 1 Zr", "area_angstrom2": 77.2, "film_principal_strains": [0.0411, -0.014], "angle_as_laid_between_film_shortest_in_plane_bond_and_face_shortest_repeat_degrees": 0.0, "k_mesh": [5, 2, 1], "electron_barrier_with_HSE06_edges_eV": 1.65, "ceramic_HSE06_gap_on_its_mesh_eV": 5.52, "barrier_range_over_the_middle_atoms_eV": 0.3, "barrier_definition": "The bulk's HSE06 conduction edge, lined up on the electrostatic potential at the slab's middle atoms, less the slab's r²SCAN+rVV10 Fermi level. The range is the span of those atoms' line-ups. That span is between single sites of a thin, relaxed slab, and isn't the mean's error. In 173 test designs the innermost atoms alone moved the mean by at most about 0.25 eV.", "bulk_HSE06_and_r2SCAN_edges_seconds_on_16_CPUs": 137, "crystals": ["ZrO₂ is indexed in Pca21, with a = 5.271 Å, b = 5.061 Å, c = 5.084 Å, as DFT relaxed it. It started from the Materials Project's entry mp-556605, which PET-MAD relaxed first.", "RuAl is indexed in Pm-3m, with a = 2.977 Å, as DFT relaxed it. It started from the Crystallography Open Database's entry 1527371, which PET-MAD relaxed first."], "structure_relaxed_by_PET_MAD": {"cell_angstrom": [[0.0, 5.084, 0.0], [-15.184, 0.0, 0.0], [0.0, 0.0, 29.036]], "elements": ["O", "O", "O", "O", "O", "O", "Zr", "Zr", "Zr", "Zr", "Zr", "Zr", "O", "O", "O", "O", "O", "O", "O", "O", "O", "O", "O", "O", "Zr", "Zr", "Zr", "Zr", "Zr", "Zr", "O", "O", "O", "O", "O", "O", "O", "O", "O", "O", "O", "O", "Zr", "Zr", "Zr", "Zr", "Zr", "Zr", "O", "O", "O", "O", "O", "O", "O", "O", "O", "O", "O", "O", "Zr", "Zr", "Zr", "Zr", "Zr", "Zr", "O", "O", "O", "O", "O", "O", "Al", "Al", "Al", "Al", "Al", "Al", "Ru", "Ru", "Ru", "Ru", "Ru", "Ru", "Al", "Al", "Al", "Al", "Al", "Al", "Ru", "Ru", "Ru", "Ru", "Ru", "Ru", "Al", "Al", "Al", "Al", "Al", "Al", "Ru", "Ru", "Ru", "Ru", "Ru", "Ru", "Al", "Al", "Al", "Al", "Al", "Al", "Ru", "Ru", "Ru", "Ru", "Ru", "Ru"], "positions_angstrom": [[-5.031, 1.287, 5.5], [-15.154, 1.287, 5.5], [-10.093, 1.287, 5.5], [-7.622, 4.002, 5.714], [-2.561, 4.002, 5.714], [-12.684, 4.002, 5.714], [-8.908, 2.564, 6.45], [-3.847, 2.564, 6.45], [-13.97, 2.564, 6.45], [-6.284, 0.098, 6.616], [-1.223, 0.098, 6.616], [-11.346, 0.098, 6.616], [-7.37, 1.661, 7.29], [-2.308, 1.661, 7.29], [-12.431, 1.661, 7.29], [-10.01, 3.856, 7.591], [-4.948, 3.856, 7.591], [-15.071, 3.856, 7.591], [-10.007, 1.322, 8.09], [-4.946, 1.322, 8.09], [-15.068, 1.322, 8.09], [-7.329, 4.3, 8.458], [-2.267, 4.3, 8.458], [-12.39, 4.3, 8.458], [-6.279, 2.582, 9.055], [-1.218, 2.582, 9.055], [-11.341, 2.582, 9.055], [-8.959, 0.035, 9.337], [-3.898, 0.035, 9.337], [-14.02, 0.035, 9.337], [-7.946, 1.831, 9.902], [-2.884, 1.831, 9.902], [-13.007, 1.831, 9.902], [-5.254, 3.814, 10.425], [-0.193, 3.814, 10.425], [-10.316, 3.814, 10.425], [-5.254, 1.271, 10.615], [-0.193, 1.271, 10.615], [-10.316, 1.271, 10.615], [-7.929, 4.348, 11.149], [-2.898, 4.378, 11.175], [-12.984, 4.33, 11.133], [-8.952, 2.55, 11.662], [-3.891, 2.558, 11.66], [-14.02, 2.547, 11.679], [-6.237, 0.006, 11.966], [-1.202, 0.052, 11.97], [-11.322, -0.007, 11.973], [-7.312, 1.766, 12.598], [-2.229, 1.847, 12.551], [-12.383, 1.708, 12.605], [-9.957, 3.816, 13.019], [-4.904, 3.817, 13.038], [-15.088, 3.837, 12.929], [-9.975, 1.267, 13.39], [-4.947, 1.263, 13.34], [-15.07, 1.284, 13.382], [-7.281, 4.282, 13.788], [-2.164, 4.448, 13.917], [-12.376, 4.183, 13.742], [-6.251, 2.58, 14.321], [-1.263, 2.642, 14.344], [-11.336, 2.541, 14.367], [-8.904, -0.017, 14.586], [-3.881, 0.087, 14.671], [-13.99, -0.048, 14.548], [-7.803, 1.648, 15.276], [-2.987, 1.896, 15.092], [-12.722, 1.398, 15.274], [-5.202, 3.83, 15.673], [-14.843, 3.398, 15.347], [-10.192, 3.827, 15.629], [-2.528, 4.584, 17.422], [-0.104, 6.383, 17.387], [-5.006, 7.961, 17.277], [-10.304, 4.813, 17.288], [-7.648, 6.468, 17.149], [-12.755, 8.235, 17.419], [-2.554, 7.098, 17.086], [-0.059, 3.87, 17.253], [-5.185, 5.462, 17.187], [-10.171, 7.325, 17.203], [-7.708, 3.971, 17.423], [-12.762, 5.701, 17.19], [-3.865, 6.343, 19.295], [-1.337, 8.068, 19.34], [-6.366, 4.71, 19.382], [-11.454, 6.461, 19.322], [-8.955, 8.102, 19.374], [-14.0, 4.744, 19.357], [-1.344, 5.539, 19.402], [-13.997, 7.274, 19.387], [-3.855, 3.794, 19.345], [-8.944, 5.583, 19.308], [-6.385, 7.24, 19.281], [-11.47, 3.927, 19.36], [-2.605, 4.713, 21.431], [-0.074, 6.408, 21.431], [-5.136, 8.102, 21.431], [-10.197, 4.713, 21.431], [-7.666, 6.408, 21.431], [-12.728, 8.102, 21.431], [-2.605, 7.255, 21.431], [-0.074, 3.865, 21.431], [-5.136, 5.56, 21.431], [-10.197, 7.255, 21.431], [-7.666, 3.865, 21.431], [-12.728, 5.56, 21.431], [-3.87, 6.408, 23.536], [-1.34, 8.102, 23.536], [-6.401, 4.713, 23.536], [-11.462, 6.408, 23.536], [-8.932, 8.102, 23.536], [-13.993, 4.713, 23.536], [-1.34, 5.56, 23.536], [-13.993, 7.255, 23.536], [-3.87, 3.865, 23.536], [-8.932, 5.56, 23.536], [-6.401, 7.255, 23.536], [-11.462, 3.865, 23.536]]}, "structure_relaxed_by_DFT": {"cell_angstrom": [[0.0, 5.084, 0.0], [-15.184, 0.0, 0.0], [0.0, 0.0, 29.036]], "elements": ["O", "O", "O", "O", "O", "O", "Zr", "Zr", "Zr", "Zr", "Zr", "Zr", "O", "O", "O", "O", "O", "O", "O", "O", "O", "O", "O", "O", "Zr", "Zr", "Zr", "Zr", "Zr", "Zr", "O", "O", "O", "O", "O", "O", "O", "O", "O", "O", "O", "O", "Zr", "Zr", "Zr", "Zr", "Zr", "Zr", "O", "O", "O", "O", "O", "O", "O", "O", "O", "O", "O", "O", "Zr", "Zr", "Zr", "Zr", "Zr", "Zr", "O", "O", "O", "O", "O", "O", "Al", "Al", "Al", "Al", "Al", "Al", "Ru", "Ru", "Ru", "Ru", "Ru", "Ru", "Al", "Al", "Al", "Al", "Al", "Al", "Ru", "Ru", "Ru", "Ru", "Ru", "Ru", "Al", "Al", "Al", "Al", "Al", "Al", "Ru", "Ru", "Ru", "Ru", "Ru", "Ru", "Al", "Al", "Al", "Al", "Al", "Al", "Ru", "Ru", "Ru", "Ru", "Ru", "Ru"], "positions_angstrom": [[-5.031, 1.287, 5.5], [-15.154, 1.287, 5.5], [-10.093, 1.287, 5.5], [-7.622, 4.002, 5.714], [-2.561, 4.002, 5.714], [-12.684, 4.002, 5.714], [-8.908, 2.564, 6.45], [-3.847, 2.564, 6.45], [-13.97, 2.564, 6.45], [-6.284, 0.098, 6.616], [-1.223, 0.098, 6.616], [-11.346, 0.098, 6.616], [-7.37, 1.661, 7.29], [-2.308, 1.661, 7.29], [-12.431, 1.661, 7.29], [-10.01, 3.856, 7.591], [-4.948, 3.856, 7.591], [-15.071, 3.856, 7.591], [-10.007, 1.322, 8.09], [-4.946, 1.322, 8.09], [-15.068, 1.322, 8.09], [-7.329, 4.3, 8.458], [-2.267, 4.3, 8.458], [-12.39, 4.3, 8.458], [-6.279, 2.582, 9.055], [-1.218, 2.582, 9.055], [-11.341, 2.582, 9.055], [-8.959, 0.035, 9.337], [-3.898, 0.035, 9.337], [-14.02, 0.035, 9.337], [-7.946, 1.831, 9.902], [-2.884, 1.831, 9.902], [-13.007, 1.831, 9.902], [-5.254, 3.814, 10.425], [-0.193, 3.814, 10.425], [-10.316, 3.814, 10.425], [-5.254, 1.271, 10.615], [-0.193, 1.271, 10.615], [-10.316, 1.271, 10.615], [-7.938, 4.367, 11.132], [-2.899, 4.391, 11.146], [-12.982, 4.338, 11.116], [-8.967, 2.553, 11.689], [-3.9, 2.564, 11.674], [-14.019, 2.552, 11.704], [-6.256, 0.026, 11.982], [-1.214, 0.065, 11.983], [-11.317, -0.012, 12.009], [-7.283, 1.819, 12.552], [-2.223, 1.878, 12.521], [-12.376, 1.714, 12.588], [-9.937, 3.817, 13.02], [-4.88, 3.851, 13.019], [-15.081, 3.857, 12.912], [-9.974, 1.26, 13.397], [-4.926, 1.283, 13.307], [-15.08, 1.304, 13.37], [-7.241, 4.349, 13.802], [-2.155, 4.483, 13.905], [-12.356, 4.197, 13.744], [-6.208, 2.616, 14.3], [-1.27, 2.664, 14.337], [-11.32, 2.527, 14.407], [-8.877, 0.014, 14.637], [-3.892, 0.109, 14.663], [-13.979, -0.042, 14.527], [-7.787, 1.752, 15.206], [-3.014, 1.935, 15.056], [-12.84, 1.492, 15.226], [-5.206, 3.844, 15.676], [-14.855, 3.422, 15.331], [-10.202, 3.834, 15.606], [-2.562, 4.608, 17.434], [-0.13, 6.428, 17.415], [-4.993, 7.951, 17.26], [-10.444, 4.852, 17.196], [-7.669, 6.68, 17.05], [-12.764, 8.308, 17.432], [-2.555, 7.11, 17.072], [-0.099, 3.927, 17.233], [-5.241, 5.482, 17.166], [-10.192, 7.356, 17.207], [-7.792, 4.198, 17.538], [-12.792, 5.754, 17.156], [-3.888, 6.351, 19.284], [-1.352, 8.1, 19.331], [-6.288, 4.718, 19.435], [-11.49, 6.509, 19.314], [-8.992, 8.025, 19.414], [-14.019, 4.79, 19.338], [-1.37, 5.568, 19.396], [-14.014, 7.322, 19.379], [-3.866, 3.8, 19.34], [-8.953, 5.513, 19.218], [-6.419, 7.27, 19.234], [-11.477, 3.979, 19.37], [-2.626, 4.742, 21.419], [-0.095, 6.437, 21.419], [-5.156, 8.131, 21.419], [-10.218, 4.742, 21.419], [-7.687, 6.437, 21.419], [-12.748, 8.131, 21.419], [-2.626, 7.284, 21.419], [-0.095, 3.894, 21.419], [-5.156, 5.589, 21.419], [-10.218, 7.284, 21.419], [-7.687, 3.894, 21.419], [-12.748, 5.589, 21.419], [-3.891, 6.437, 23.524], [-1.36, 8.131, 23.524], [-6.422, 4.742, 23.524], [-11.483, 6.437, 23.524], [-8.952, 8.131, 23.524], [-14.014, 4.742, 23.524], [-1.36, 5.589, 23.524], [-14.014, 7.284, 23.524], [-3.891, 3.894, 23.524], [-8.952, 5.589, 23.524], [-6.422, 7.284, 23.524], [-11.483, 3.894, 23.524]]}, "run_times": ["search of a film's placings with PET-MAD (120 atoms): 77 s on 16 vCPUs (AMD EPYC).", "r²SCAN+rVV10 relaxation of a slab, 5 runs (48 to 120 atoms): 36 to 390 s each on 16 vCPUs (AMD EPYC, Intel Xeon).", "r²SCAN+rVV10 levels of a slab (120 atoms): 59 s on 16 vCPUs (AMD EPYC)."]}